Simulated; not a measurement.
{"formula": "Gd2SbI2", "space_group": "P-3m1", "property": "plasma frequency and Fermi velocity", "method": {"name": "r²SCAN+rVV10", "program": "The DFT code and BoltzTraP2 26.3.1", "known_error": "In our tests on 28 metals, its plasma frequencies missed the measured ones by 13% in the median and were mostly too high, most of all in the magnets Fe and FeSn, at 1.7 and 2.6 times the measured."}, "notes": ["BoltzTraP2 interpolated the bands from 303 irreducible k-points. The sums over the Fermi surface are at 300 K, without spin–orbit coupling. The plasma frequency is Drude's, unscreened. All electrons are taken to have one mean free path λ, which isn't calculated. Correlations that make electrons heavier are left out.", "These are the figures of the magnetic order that is given, and can change much with that order.", "The remaining notes are on the crystal's structure and ground state.", "Without a U, r²SCAN+rVV10 can turn an insulating oxide or halide with moments into a metal."], "caution": "The crystal's structure or ground state is in some doubt; see the notes after the results.", "structure": {"cell": {"a": 4.344, "c": 10.757}, "sites": [["Gd", "2d", "1/3", "2/3", 0.1597], ["Sb", "1a", 0, 0, 0], ["I", "2d", "1/3", "2/3", 0.659]], "relaxed_in": "r²SCAN+rVV10", "starting_structure": "a calculated one from the Alexandria database"}, "values": {"plasma_frequency_eV": 2.81, "rms_fermi_velocity_1e5_m_per_s": 5.55, "resistivity_times_mean_free_path_1e-16_ohm_m2": 34.9, "lowest_plasma_frequency_eV": 0.57, "highest_plasma_frequency_eV": 3.42, "resistivity_times_mean_free_path_along_best_axis_1e-16_ohm_m2": 23.6, "resistivity_times_mean_free_path_along_worst_axis_1e-16_ohm_m2": 874}, "ground_state": {"method": "r²SCAN+rVV10", "program": "dft", "energy_above_hull_meV_per_atom": 0, "magnetic_order": "antiferromagnetic"}, "notes_on_the_results": {"notes": ["The plasma frequency is 3.42 eV in the ab plane and 0.57 along c, with a root mean square of 2.81. On their own k-mesh, these sums have 0.35 states per eV and atom at the Fermi level.", "The resistivity times λ is 23.6 × 10⁻¹⁶ Ω m² in the ab plane and 874 along c, with a harmonic mean of 34.9.", "The remaining notes are on the crystal's structure and ground state.", "r²SCAN+rVV10 can choose the wrong magnetic order in a metal."]}, "run_times": {"this_property": ["r²SCAN+rVV10 single point with band energies, 5 runs (5 atoms, 576 k-points, spin-polarised): from 9 s (bands at 60 k-points) to 30 s (bands at 320 k-points) on 16 vCPUs, summing to 89 s.", "BoltzTraP2, band interpolation and Boltzmann transport, 3 runs (5 atoms, 4 bands): from 3 s (119 irreducible k-points) to 4 s (60 irreducible k-points) on 4 vCPUs (Intel Xeon), summing to 10 s.", "Together these used 24 vCPU-minutes."]}}